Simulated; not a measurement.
{"formula": "Sr3Cu2Fe2O5S2", "space_group": "I4/mmm", "property": "magnetic ground state among collinear orders", "method": {"name": "r²SCAN", "program": "dft", "known_error": "On insulators without a U in our tests, it told rightly whether a magnet has a net moment or is an antiferromagnet in 124 of 135, missed measured ordered moments by 0.4 μB on average, and gave an order to 9 of 22 that really have none. Its competing phases and elements may have used one too. Put on one zero, their energies agreed within 0.13 meV per atom in nine of ten, but about one magnetic run in fifty ended in another state."}, "notes": ["The moments are spins alone, and a site's is that within a sphere whose radius is about 0.4 of its atom's shortest bond."], "caution": "Some of these results are doubtful; see the notes after them.", "structure": {"cell": {"a": 3.901, "c": 26.477}, "sites": [["Sr", "2a", 0, 0, 0], ["Sr", "4e", 0, 0, 0.1414], ["Cu", "4d", 0, 0.5, 0.25], ["Fe", "4e", 0, 0, 0.4291], ["O", "2b", 0, 0, 0.5], ["O", "8g", 0, 0.5, 0.0811], ["S", "4e", 0, 0, 0.3028]], "relaxed_in": "r²SCAN", "starting_structure": "a calculated one from the Materials Project"}, "values": {"magnetic_order": "antiferromagnetic", "kind_of_order_is_decided_in_this_method": true, "net_moment_μB_per_formula_unit": 0.0, "site_moments_μB": {"Fe": [3.58, -3.58]}, "list_of_orders": [{"order": "the ground state's order (spins opposed in all of the Fe–Fe pairs at 3.83 Å, all at 3.90 Å and half at 9.81 Å)", "energy_meV_per_magnetic_atom": -359}, {"order": "spins opposed in none of the Fe–Fe pairs at 3.83 Å, all at 3.90 Å and half at 9.81 Å", "energy_meV_per_magnetic_atom": -257}, {"order": "spins opposed in all of the Fe–Fe pairs at 3.83 Å, half at 3.90 Å and half at 9.81 Å", "energy_meV_per_magnetic_atom": -242}, {"order": "spins opposed in all of the Fe–Fe pairs at 3.83 Å, none at 3.90 Å and all at 9.81 Å", "energy_meV_per_magnetic_atom": -125}, {"order": "parallel spins", "energy_meV_per_magnetic_atom": 0}]}, "ground_state": {"method": "r²SCAN", "program": "dft", "energy_above_hull_meV_per_atom": 0}, "notes_on_the_results": {"notes": ["By their coarse meshes of k-points, the list's energies can be several meV off.", "Spins are opposed in all of the Fe–Fe pairs at 3.75 Å and in all at 3.90 Å. The pairs that O bridges at over 140° are Fe–O–Fe at 3.75 Å (180°) and 3.90 Å (164°), all opposed.", "This is the lowest state found from nine collinear starts. The list's distances and energies, per Fe, are from rougher runs with fewer k-points, on the structure relaxed from parallel spins. With the two compared states relaxed and with the full k-points, this state lies 374 meV per Fe below parallel spins. The list leaves out further states, from −125 up. In the list, the states at −125 and 0 are metals.", "Without a U, the gap in r²SCAN of a compound with moments on an open d shell can be several times too narrow."]}}